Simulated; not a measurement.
{"property": "binding of a point defect to a dislocation", "host": "ZnSe", "host_structure": "zinc-blende", "dislocation": "30° Shockley partial", "burgers_vector": "1/6⟨112⟩, 2.31 Å long", "line": "⟨110⟩", "glide_plane": "{111}", "core": "Se core", "form": "a bonding that the learned potential proposed", "defect": "As in place of Se", "series": ["Substitutes for Se, and its vacancy, at the 30° Shockley partial (Se core) in ZnSe, by defect", "As in place of Se at the dislocations of ZnSe, by dislocation"], "definition": "The defect's energy in the perfect crystal less that at its best place found at the core, each over the same cell without it, so that a positive value means attraction. The defect is defined by the atoms added and removed, and may take any shape. The main value has the Fermi level at the middle of each method's own gap, and on each side the charge that HSE06 makes stable there, among those found. The cores' own bands keep their filling.", "cell": "A periodic cell of 576 atoms, 16.0 Å long along the line, has two straight dislocations of opposite sign, joined by a ribbon of intrinsic stacking fault. Each lies 19 Å from the nearest other, and the cell was strained to cancel its mean stress, except along the line. The two cores are chemically unlike, and can carry opposite charges, which shifts each one's electrostatic potential. One dislocation takes the defect.", "method": "Plane-wave PAW DFT in our DFT code, at 0 K, with no vibrations or spin–orbit coupling. Every run has a cutoff of 330 eV (the middle of its fade, and below the program's default for many elements), with our DFT code's larger frozen core for Se, and Gaussian smearing of 0.01 eV. r²SCAN relaxed the structures, at its own lattice. The values in HSE06 and a dielectric-dependent r²SCAN hybrid (15.6% exact exchange, which is 1/ε∞ in r²SCAN) are single points on those. Each supercell's energy follows our DFT code's search for lower electronic states, magnetic ones included. The reference is a perfect supercell of 576 atoms with the same length along the line. Forces are under 0.02 eV/Å, at the k-point (¼, ¼, ¼). Charged cells have Kumagai and Oba's correction, with r²SCAN's static permittivity (a mean of 9.5), and the two cells are aligned by the potential at the atoms farthest from the cores. A charge counts only where our own test finds its carriers bound to the defect, and not spread through the cell or along a core. A carrier that only a hybrid's own relaxation would trap is missed.", "search": "At the core the learned potential PET-MAD made 68 relaxations, from unlike sites and from random leaps. At each charge of the main search another learned potential relaxed 46 starts. DFT relaxed 41 structures: the lowest of those and some sites picked for their strain or bonding, and at other charges its own lowest and some with a bond opened, and some for their likeness to the crystal's best. The perfect crystal was searched likewise, with 10 in DFT, some from forms that were found in another supercell. At the charge +1 in the perfect crystal, r²SCAN's lowest state is a triplet, but the energy in HSE06 is that of another structure (3 Zn + 1 Se at 2.38–2.55 Å), which in r²SCAN has no net spin and lies 0.31 eV higher.", "known_errors": "This kind of calculation missed its small check against measurements. In Si, r²SCAN binds neutral O 44% and neutral B 90% more strongly than measured, and neutral Au 53% more weakly, though measurements average over sites. A weaker check of sites, mostly against images of nitride alloys, passed with 9 of 10: in eight cases in GaN, AlN and diamond (four from one experiment) r²SCAN puts the solute on the observed side of the core, as its size alone would, and in GaN it picks the dislocation that gathers more Al, but not the one that gathers more Mg. Binding energies in other hosts, and the charge levels, are unchecked. In 15 repeats, a cell with 1.8 times the atoms changed r²SCAN's binding by 0.025 eV (3%) on average, and by up to 0.08 eV (20%) for a charged dopant in GaAs. In 5, a longer line changed it by 0.016 eV (1%) on average. In 29 random cases, two searches from different seeds, one twice as wide and neither with exchanges of atoms, gave main values within 0.05 eV in 25. For a vacancy and an interstitial in SiC they differed by 0.6 and 0.7 eV (19 and 66%). In 6 cases the energy at some charge differed by over 0.1 eV, so the other charges and the levels are less sure. On 67 bindings in 14 semiconductors, r²SCAN in VASP differed by 0.024 eV (2%) on average, and at most by 0.18 eV (43%), for Cu in InP. That leaves out five in which VASP ended in another spin state, and those in which it gave no value. In 58 tests of r²SCAN, PBEsol and RPBE on small cells, these settings gave forces within 0.5% of those at 600 eV with the default cores.", "doubts": ["A charged defect's binding here includes the electrostatic potential of a charged line, which depends on the distance to the other core, and in a real crystal on its screening."], "charge": {"at_the_core": 1, "in_the_perfect_crystal": -1}, "binding_energy_eV": {"r²SCAN": 0.8, "HSE06": 1.18, "dielectric-dependent r²SCAN hybrid": 0.97}, "agreement": "All find attraction. They span 0.38 eV, or 39% of their mean size.", "by_charge": {"+3": {"r²SCAN at the core": "3 Zn + 1 Se at 2.38–2.50 Å, 0.0 μB, but not stable while the clean core is neutral, so the core itself may hold these carriers", "r²SCAN in the perfect crystal": "leaves holes in a band"}, "+2": {"r²SCAN at the core": "3 Zn + 1 Se at 2.38–2.50 Å, 1.0 μB, but not stable while the clean core is neutral, so the core itself may hold these carriers", "r²SCAN in the perfect crystal": "not calculated"}, "+1": {"r²SCAN at the core": "3 Zn + 1 Se at 2.38–2.53 Å, 0.0 μB", "r²SCAN in the perfect crystal": "4 Zn at 2.39–2.46 Å, 2.0 μB", "binding_eV": {"r²SCAN": 2.43, "HSE06": 2.82}}, "0": {"r²SCAN at the core": "3 Zn at 2.34–2.37 Å, 1.0 μB", "r²SCAN in the perfect crystal": "4 Zn at 2.39–2.44 Å, 1.0 μB", "binding_eV": {"r²SCAN": 0.49}}, "−1": {"r²SCAN at the core": "4 Zn at 2.35–2.39 Å, 0.0 μB", "r²SCAN in the perfect crystal": "4 Zn at 2.36 Å, 0.0 μB", "binding_eV": {"r²SCAN": -0.22, "HSE06": -0.24}}}, "charge_levels": {"about": "Transitions between the charges that count, in eV above the perfect crystal's valence edge, so with no shallow, hydrogen-like ones. HSE06 has only the charges that r²SCAN makes stable, or nearly so, in or near its gap, at the core or in the crystal. The core's are given only within the window in which the clean core stays neutral, as judged by the clean array's bands and by opening or forming a bond to trap two carriers, with like trials of one. Here it's narrowed by a deeper trap, which separate runs found by relaxing a guest's charged form without the guest.", "r²SCAN": {"crystal's_gap": 1.88, "in_the_perfect_crystal": {"0/−1": 0.28}, "window": [0.73, 1.77], "at_the_core": {"+1/−1": 1.45}, "binding_eV_with_the_Fermi_level_at_the_window's_ends": [1.22, -0.22]}, "HSE06": {"crystal's_gap": 2.42, "in_the_perfect_crystal": {"+1/0": 0.25, "0/−1": 0.53}, "window": [1.09, 2.31], "at_the_core": {"+1/−1": 1.92}, "binding_eV_with_the_Fermi_level_at_the_window's_ends": [1.42, -0.24]}}, "by_place": {"about": "r²SCAN's binding at each unlike place that it relaxed, with the charge −1 there and in the perfect crystal. It leaves out 1 where the defect didn't hold that charge or the other dislocation changed, which may be lower.", "columns": ["x from the core's middle (Å)", "y", "the clean site's volume (% over the crystal's)", "nearest atoms", "binding (eV)"], "rows": [[-8.8, -10.2, 0.0, "4 Zn at 2.35–2.36 Å", 0.0, "between the dislocations"], [3.4, 2.9, 1.6, "4 Zn at 2.35–2.39 Å", -0.22], [-3.8, 3.0, 3.2, "4 Zn at 2.36–2.39 Å", -0.23], [-0.2, 2.9, 3.8, "4 Zn at 2.35–2.40 Å", -0.3], [-4.2, -3.6, -1.7, "4 Zn at 2.34–2.37 Å", -0.3], [4.8, -0.3, -1.1, "4 Zn at 2.33–2.37 Å", -0.33], [-5.2, -0.3, -0.9, "4 Zn at 2.33–2.37 Å", -0.34], [-0.8, -3.6, -2.4, "4 Zn at 2.33–2.38 Å", -0.46], [1.4, -0.3, 8.7, "4 Zn at 2.33–2.42 Å", -0.64], [1.4, -0.3, -0.2, "4 Zn at 2.33–2.41 Å", -0.64], [-1.8, -0.3, -0.4, "4 Zn at 2.33–2.41 Å", -0.66]]}, "structures_in_r²SCAN": {"about": "Of the main states. Atoms are given in Å from the guest, with z along the line, and at the core y normal to {111}. The crystal's nearest neighbours are 2.45 Å apart. A Löwdin charge depends on its basis, and suits only a comparison of the two places.", "clean_core": {"period_ang": 8.01, "in_8.01_ang_of_line": {"rings_of_3_4_5_or_7_atoms": {"4": 1}, "atoms_without_their_four_usual_neighbours": {"Se bonded to 3 Zn": 2}}, "shortest_and_longest_bonds_ang": {"Zn–Se": [2.36, 2.58]}, "least_and_greatest_bond_angle_deg": [85, 134]}, "at_the_core": {"ang_from_the_core's_middle": 2.0, "side": "the extra half-plane's (compressed)", "clean_site's_Voronoi_volume_percent_over_the_crystal's": -0.4, "clean_site's_neighbours": {"Zn": 4}, "electron's_potential_energy_at_the_clean_site_over_the_far_atoms'_eV": 0.74, "nearest_atoms": "3 Zn + 1 Se at 2.38–2.53 Å", "ang_off_its_site": 1.12, "host_atoms_that_moved_over_0.3_bonds": 3, "Lowdin_charge_e": -0.84, "moment_added_to_the_cell_muB": 0.0, "charge_correction_eV": 0.08, "atoms": ["As 0.00 0.00 0.00", "Zn 2.17 0.97 0.18", "Zn 0.00 -2.34 0.57", "Zn -2.06 0.95 0.94", "Se -0.07 0.00 -2.53", "Se -3.50 0.17 -0.96", "Se 1.21 -3.30 -1.35", "Zn -2.28 1.01 -2.89", "Se 3.41 0.13 -1.77", "Se 1.84 3.42 -0.23", "Se -0.10 0.05 3.97", "Se 3.29 0.18 2.23", "Se -2.33 -3.14 0.87", "Zn -0.02 -2.39 -3.21", "Se -1.80 3.41 1.44", "Se 1.11 -3.16 2.60", "Zn -3.47 -2.28 -1.09", "Zn 2.07 0.93 -3.68"]}, "in_the_perfect_crystal": {"nearest_atoms": "4 Zn at 2.36 Å", "ang_off_its_site": 0.0, "host_atoms_that_moved_over_0.3_bonds": 0, "Lowdin_charge_e": -1.46, "moment_added_to_the_cell_muB": 0.0, "charge_correction_eV": 0.08, "atoms": ["As 0.00 0.00 0.00", "Zn -1.11 0.78 1.92", "Zn -1.11 0.78 -1.92", "Zn 2.22 0.78 0.00", "Zn 0.00 -2.36 0.00", "Se -0.01 0.01 -4.02", "Se -0.01 0.01 4.02", "Se 2.33 3.27 0.00", "Se 3.49 0.00 -2.00", "Se 3.49 0.00 2.00", "Se -1.17 3.28 -2.02", "Se -1.17 3.28 2.02", "Se -2.31 -3.29 0.00", "Se -3.48 0.01 -2.02", "Se -3.48 0.01 2.02", "Se 1.16 -3.29 -2.00", "Se 1.16 -3.29 2.00"]}}, "run_times": ["r²SCAN relaxation of the host alone in the dipole's cell, with a search for lower electronic states, in our DFT code (576 atoms): 45 s on one H100.", "a search of a defect's sites and shapes, with the learned potential PET-MAD, 2 runs (576 atoms): 245 to 280 s each on 16 vCPUs (AMD EPYC).", "r²SCAN relaxation of the defect in the dipole's cell, with a search for lower electronic states, in our DFT code, 41 runs (576 atoms): 47 to 248 s each on one H100.", "relaxations with a learned potential, and not DFT, 6 runs (576 atoms): 3 to 19 s each on one shared H100.", "r²SCAN relaxation of the host after the guest has left, in the dipole's cell, with a search for lower electronic states, in our DFT code, 8 runs (576 atoms): 45 to 68 s each on one H100.", "HSE06 single point of the defect in the dipole's cell, with a search for lower electronic states, in our DFT code, 4 runs (576 atoms): 113 to 122 s each on one H100.", "HSE06 single point of the host alone in the dipole's cell, with a search for lower electronic states, in our DFT code (576 atoms): 102 s on one H100.", "r²SCAN relaxation of carriers that the clean core traps, in the dipole's cell, with a search for lower electronic states, in our DFT code, 7 runs (576 atoms): 47 to 299 s each on one H100.", "HSE06 single point of carriers that the clean core traps, in the dipole's cell, with a search for lower electronic states, in our DFT code, 3 runs (576 atoms): 99 to 110 s each on one H100.", "dielectric-dependent r²SCAN hybrid single point of the defect in the dipole's cell, with a search for lower electronic states, in our DFT code (576 atoms): 159 s on one H100.", "dielectric-dependent r²SCAN hybrid single point of the host alone in the dipole's cell, with a search for lower electronic states, in our DFT code (576 atoms): 134 s on one H100.", "r²SCAN relaxation of the host alone in the perfect supercell, with a search for lower electronic states, in our DFT code (576 atoms): 46 s on one H100.", "r²SCAN relaxation of the defect in the perfect supercell, with a search for lower electronic states, in our DFT code, 10 runs (576 atoms): 47 to 308 s each on one H100.", "a search with a learned potential, with no result, 3 runs: 0 s each on 4 vCPUs.", "relaxations with the learned potential PET-MAD, and not DFT, 3 runs (576 atoms): 256 to 353 s each on 16 vCPUs (AMD EPYC, Intel Xeon).", "HSE06 single point of the defect in the perfect supercell, with a search for lower electronic states, in our DFT code, 4 runs (576 atoms): 120 to 150 s each on one H100.", "HSE06 single point of the host alone in the perfect supercell, with a search for lower electronic states, in our DFT code (576 atoms): 96 s on one H100.", "dielectric-dependent r²SCAN hybrid single point of the defect in the perfect supercell, with a search for lower electronic states, in our DFT code (576 atoms): 157 s on one H100.", "dielectric-dependent r²SCAN hybrid single point of the host alone in the perfect supercell, with a search for lower electronic states, in our DFT code (576 atoms): 143 s on one H100."]}